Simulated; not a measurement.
{"formula": "SnVSbO6", "space_group": "P-31c", "property": "electric field gradients and quadrupole couplings", "method": {"name": "r²SCAN+U (U = 1 eV on V)", "program": "dft", "known_error": "In our tests on 74 crystals, none a known magnet or with a U, 83 quadrupole couplings lay typically 10% from the measured ones, but small ones can be far off, and in four salts with nearly degenerate d orbitals Fe's Mössbauer splittings were mostly 1.6 to 3 times too large."}, "notes": ["The gradients are for atoms at rest. Vzz is the tensor's principal value of largest size. A coupling is the size of eQVzz/h, for the isotope's tabulated quadrupole moment Q (Stone, IAEA, INDC(NDS)-0833, 2021).", "Spin–orbit coupling is left out, which can move the gradients at and beside Sn and Sb. In our tests it moved some heavy elements' by next to nothing, and Bi's in Bi₂Se₃ by over half.", "The gradients are those of the magnetic state, whose order, uneven filling of the orbitals or slight distortion can give a site a gradient or an asymmetry that the structure's symmetry forbids. Where it makes a site's atoms differ, the largest is given. An NQR line leaves out the hyperfine field of that order, which would split it.", "The remaining notes are on the crystal's structure and ground state.", "In our tests on oxides, the gap in r²SCAN with a U missed measured ones by 0.5 eV on average, and was about as often too wide as too narrow.", "r²SCAN+U can choose the wrong magnetic order, or give one to a crystal that really has none."], "caution": "Some of these results are doubtful; see the notes after them.", "structure": {"cell": {"a": 5.124, "c": 8.873}, "sites": [["Sn", "2b", 0, 0, 0], ["V", "2c", "1/3", "2/3", 0.25], ["Sb", "2d", "2/3", "1/3", 0.25], ["O", "12i", 0.0036, 0.3424, 0.6301]], "relaxed_in": "r²SCAN+U (U = 1 eV on V)", "starting_structure": "a calculated one from the Alexandria database"}, "values": {"sites": {"Sn": {"Vzz_1e21_V_per_m2": -0.56, "asymmetry": 0.05}, "V": {"Vzz_1e21_V_per_m2": 9.12, "asymmetry": 0.01, "isotope": "51V", "quadrupole_coupling_size_MHz": 11.5, "highest_NQR_line_MHz": 2.46}, "Sb": {"Vzz_1e21_V_per_m2": 3.32, "asymmetry": 0.01, "Vzz_axis": "along c", "isotope": "121Sb", "quadrupole_coupling_size_MHz": 43.6, "highest_NQR_line_MHz": 13.1}, "O": {"Vzz_1e21_V_per_m2": -10.0, "asymmetry": 0.91, "isotope": "17O", "quadrupole_coupling_size_MHz": 6.21, "highest_NQR_line_MHz": 1.67}}}, "ground_state": {"method": "r²SCAN+U", "program": "dft", "energy_above_hull_meV_per_atom": 81, "magnetic_order": "antiferromagnetic"}, "notes_on_the_results": {"notes": ["By Löwdin's projections, Sb's p orbital along the axis of Vzz holds 0.58 electrons, and the two across it 0.59 each on average. These counts move charge from anions to cations, so they compare only between sites with like neighbours, and to about 0.03 electron. In our tests an imbalance of under 0.2 electron followed the gradient poorly.", "Where the asymmetry is near 1, Vzz's sign and axis say little.", "The remaining notes are on the crystal's structure and ground state.", "Another structure of this formula, one built by analogy with a form of CrSnSbO₆, in space group P4_2nm, lies 81 meV per atom below the crystal.", "The electrons with a U may settle in several states, and this is the lowest that a search found in this cell."]}, "run_times": {"this_property": ["r²SCAN+U single point with electric field gradients (36 atoms, 160 k-points, spin-polarised): 36 s on 16 vCPUs (AMD EPYC).", "r²SCAN+U single point (36 atoms, 160 k-points, spin-polarised): 92 s on 16 vCPUs (AMD EPYC).", "Together these used 34 vCPU-minutes."]}}